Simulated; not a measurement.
{"formula": "Sn3SbTe2", "space_group": "Immm", "property": "plasma frequency and Fermi velocity", "method": {"name": "r²SCAN+rVV10", "program": "The DFT code and BoltzTraP2 26.3.1", "known_error": "In our tests on 28 metals, its plasma frequencies missed the measured ones by 13% in the median and were mostly too high, most of all in the magnets Fe and FeSn, at 1.7 and 2.6 times the measured."}, "notes": ["BoltzTraP2 interpolated the bands from 1331 irreducible k-points. The sums over the Fermi surface are at 300 K, without spin–orbit coupling. The plasma frequency is Drude's, unscreened. All electrons are taken to have one mean free path λ, which isn't calculated. Correlations that make electrons heavier are left out."], "values": {"plasma_frequency_eV": 5.08, "rms_fermi_velocity_1e5_m_per_s": 8.87, "resistivity_times_mean_free_path_1e-16_ohm_m2": 18.6, "lowest_plasma_frequency_eV": 4.44, "highest_plasma_frequency_eV": 6.13, "resistivity_times_mean_free_path_along_best_axis_1e-16_ohm_m2": 14.1, "resistivity_times_mean_free_path_along_worst_axis_1e-16_ohm_m2": 22.5}, "structure": {"cell": {"a": 4.409, "b": 6.19, "c": 13.308}, "sites": [["Sn", "2a", 0, 0, 0], ["Sn", "4i", 0, 0, 0.3424], ["Sb", "2d", 0.5, 0, 0.5], ["Te", "4j", 0.5, 0, 0.1672]], "relaxed_in": "r²SCAN+rVV10", "starting_structure": "a calculated one from the Alexandria database"}, "ground_state": {"method": "r²SCAN+rVV10", "program": "dft", "energy_above_hull_meV_per_atom": 23, "magnetic_order": "none"}, "notes_on_the_results": {"notes": ["The plasma frequency is 6.13 eV along b, 4.47 along a and 4.44 along c, with a root mean square of 5.08. On their own k-mesh, these sums have 0.38 states per eV and atom at the Fermi level.", "The resistivity times λ is 14.1 × 10⁻¹⁶ Ω m² along b, 21.9 along c and 22.5 along a, with a harmonic mean of 18.6."]}, "run_times": {"this_property": ["r²SCAN+rVV10 single point with band energies (6 atoms, 243 k-points, bands at 77 k-points): 23 s on 4 vCPUs (Intel Xeon).", "r²SCAN+rVV10 single point with band energies, 6 runs (6 atoms, 243 k-points): from 5 s (bands at 192 k-points) to 46 s (bands at 320 k-points) on 16 vCPUs, summing to 86 s.", "BoltzTraP2, band interpolation and Boltzmann transport, 4 runs (6 atoms, 3 bands): from 9 s (77 irreducible k-points) to 15 s (1,331 irreducible k-points) on 4 vCPUs, summing to 45 s.", "Together these used 27 vCPU-minutes."]}}